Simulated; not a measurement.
{"formula": "Fe8Sn2B3", "space_group": "Pmmn", "property": "electric field gradients and quadrupole couplings", "method": {"name": "r²SCAN", "program": "dft", "known_error": "In our tests on 74 crystals, none a known magnet or with a U, 83 quadrupole couplings lay typically 10% from the measured ones, but small ones can be far off, and in four salts with nearly degenerate d orbitals Fe's Mössbauer splittings were mostly 1.6 to 3 times too large."}, "notes": ["The gradients are for atoms at rest. Vzz is the tensor's principal value of largest size. A coupling is the size of eQVzz/h, for the isotope's tabulated quadrupole moment Q (Stone, IAEA, INDC(NDS)-0833, 2021). A site's number counts its element's sites in the structure's order.", "Spin–orbit coupling is left out, which can move the gradients at and beside Sn. In our tests it moved some heavy elements' by next to nothing, and Bi's in Bi₂Se₃ by over half.", "The gradients are those of the magnetic state, whose order, uneven filling of the orbitals or slight distortion can give a site a gradient or an asymmetry that the structure's symmetry forbids. Where it makes a site's atoms differ, the largest is given. An NQR line leaves out the hyperfine field of that order, which would split it.", "The remaining notes are on the crystal's structure and ground state.", "r²SCAN puts the magnetic metals Cr, Fe and Co too low in energy beside many of their compounds, so one that has been made can seem unstable, most of all where that element is among its competing phases. r²SCAN puts grey tin, the reference for Sn, about 0.1 eV per atom too far below white tin, the metal (against the real difference in Mehl et al., arXiv:2010.07168). So a metal's formation energy can be about 0.1 eV too high for each Sn atom, as our fit to measured intermetallics also finds, with a wide scatter. That changes its energy above the hull only where elemental Sn is a competing phase.", "r²SCAN can give a metal moments that are too large, or that the real one lacks, and can choose the wrong order."], "caution": "Some of these results are doubtful; see the notes after them.", "structure": {"origin_choice": 2, "cell": {"a": 2.965, "b": 14.987, "c": 6.792}, "sites": [["Fe", "2a", 0.25, 0.25, 0.1332], ["Fe", "2b", 0.25, 0.75, 0.2953], ["Fe", "4e", 0.25, 0.0357, 0.2523], ["Fe", "4e", 0.25, 0.111, 0.6282], ["Fe", "4e", 0.25, 0.664, 0.64], ["Sn", "4e", 0.25, 0.6159, 0.0305], ["B", "2a", 0.25, 0.25, 0.4819], ["B", "4e", 0.25, 0.5301, 0.5301]], "relaxed_in": "r²SCAN", "starting_structure": "a guess, made by putting other elements into a known structure and scaling its cell"}, "values": {"sites": {"Fe1": {"Vzz_1e21_V_per_m2": 1.18, "asymmetry": 0.67}, "Fe2": {"Vzz_1e21_V_per_m2": -2.65, "asymmetry": 0.38}, "Fe3": {"Vzz_1e21_V_per_m2": 2.3, "asymmetry": 0.62}, "Fe4": {"Vzz_1e21_V_per_m2": -3.2, "asymmetry": 0.15}, "Fe5": {"Vzz_1e21_V_per_m2": -3.83, "asymmetry": 0.07}, "Sn": {"Vzz_1e21_V_per_m2": 11.9, "asymmetry": 0.85}, "B1": {"Vzz_1e21_V_per_m2": -0.2, "asymmetry": 0.67, "Vzz_axis": "along a", "isotope": "11B", "quadrupole_coupling_size_MHz": 0.197, "highest_NQR_line_MHz": 0.106}, "B2": {"Vzz_1e21_V_per_m2": 0.25, "asymmetry": 0.8, "Vzz_axis": "at 72° to its shortest bond (to B)", "isotope": "11B", "quadrupole_coupling_size_MHz": 0.249, "highest_NQR_line_MHz": 0.137}}}, "ground_state": {"method": "r²SCAN", "program": "dft", "energy_above_hull_meV_per_atom": 127, "magnetic_order": "ferromagnetic"}, "notes_on_the_results": {"notes": ["By Löwdin's projections, B1's p orbital along the axis of Vzz holds 0.96 electrons, and the two across it 1.00 each on average; B2's p orbital along the axis of Vzz holds 0.99 electrons, and the two across it 0.95 each on average. These counts move charge from anions to cations, so they compare only between sites with like neighbours, and to about 0.03 electron. In our tests an imbalance of under 0.2 electron followed the gradient poorly.", "At Fe1, Fe2, Fe3, Fe4, Fe5 and Sn, a coarser mesh of k-points may change the gradient by up to a quarter, or by 0.04 × 10²¹ V/m² where it is small.", "Where the asymmetry is near 1, Vzz's sign and axis say little.", "The remaining notes are on the crystal's structure and ground state.", "The crystal's relaxation moved far from the starting structure."]}, "run_times": {"this_property": ["r²SCAN single point with electric field gradients, 2 runs (26 atoms, spin-polarised): 66 s (180 k-points) and 87 s (360 k-points) on 16 vCPUs (AMD EPYC).", "r²SCAN single point (26 atoms, 324 k-points, spin-polarised): 2.4 min on 16 vCPUs (AMD EPYC).", "Together these used 79 vCPU-minutes."]}}